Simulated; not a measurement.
{"material": "amorphous SiO₂/largely crystalline HfO₂ with an oxide layer of 75% Tl and 25% Al", "family": "dipole layers between amorphous silica and largely crystalline hafnia", "design": {"dopant": "Al", "codopant": "Tl", "share": 75}, "added_cations_1e14_per_cm2": {"Al": 1.81, "Tl": 5.44}, "method": "Learned potentials made this structure. NEP89 quenched the two films, and PET-MAD relaxed them, and then, with every mass set to 25 u, melted the middle of the stack at 5000 K, held it at 3200 K for 4.5 ps, cooled it to 1400 K in 9 ps and then to 100 K, and relaxed it. r²SCAN at 500 eV (PAW, Γ point, dipole correction) then relaxed it for up to 12 steps, towards 0.12 eV/Å. Atoms tagged 0 stayed where the potentials put them, and those tagged 2 moved as one body. The undoped stacks' and crystalline oxides' values were calculated beforehand in the DFT code, with the same PAW files. A threshold shift is the vacuum step of a blank, which is the same stack with a layer of HfO₂, less this stack's.", "check_against_measurements": "This method missed its check: for six elements, differences between mean shifts were 0.32 V off, where 0.25 was allowed and predicting no change gives 0.44. That supports a large change's direction, and not its size. The other quantities are unchecked. Measured with Al alone, in other stacks: +40 mV for each 10¹⁴/cm² (Suarez-Segovia et al., IEEE Electron Device Letters), and +0.12 V for 0.56 nm of its oxide (Zheng et al., IEEE Transactions on Electron Devices, 2022). No measured shift was compared for Tl.", "limits": "There is no silicon channel, gate metal or fixed charge, and the layer was put at the interface by hand. The potentials have no explicit long-range electrostatics. PET-MAD's energies favour large dipoles more than r²SCAN's do, so it probably exaggerates differences between layers. The slab's free faces can set its gap. The melt's height is fixed by an assumed volume for each oxide, which the added thickness mostly repeats.", "note": "This is one small glass. Its step scatters from glass to glass by 0.6 to 1.2 V, depending on the layer, so only the mean of many is a prediction. A state's shares are as the DFT code divides it among the atoms, and another division would give other shares.", "zero_of_the_shifts": "The blank only adds HfO₂ to HfO₂, which should shift nothing, yet its vacuum step lies 0.26 ± 0.05 V from that of the stack with no layer, for an unknown cause. So the zero of these shifts is unsure by about that much, and those from the blank were mostly more negative than the measured ones.", "threshold_shift_of_all_cells_V": {"mean": -1.077, "standard_error": 0.091, "cells": 123, "mean_from_the_stack_with_no_layer": -0.815}, "r2SCAN": {"vacuum_step_hafnia_less_silica_eV": -0.4, "slab_gap_eV": 3.522, "highest_filled_state_shares": {"O": 0.61, "Si": 0.01, "Hf": 0.02, "Al": 0.0, "Tl": 0.35}, "lowest_empty_state_shares": {"O": 0.34, "Si": 0.02, "Hf": 0.03, "Al": 0.0, "Tl": 0.62}, "threshold_shift_V": -0.966, "largest_force_left_eV_per_angstrom": 0.062, "dopants": {"Al": {"effective_coordination_number": 4.13, "oxygen_bond_angstrom": 1.788, "share_of_its_oxygens_on_Si": 0.22, "share_of_its_oxygens_on_Hf": 0.78}, "Tl": {"effective_coordination_number": 3.46, "oxygen_bond_angstrom": 2.65, "share_of_its_oxygens_on_Si": 0.56, "share_of_its_oxygens_on_Hf": 0.61}}, "Si_O_Si_bridges": 44, "oxygens_on_one_Si": 8, "O_O_bonds": 0}, "structure_from_the_learned_potentials": {"cell_angstrom": [10.5, 10.5, 29.0], "elements": "O O O O O Si Si O Si Si Si Si O O O O O O Si O O O Si O Si Si O Si Si O O O O O O Si O O O O Si O O O O Si Si Si O O O Si Si Si O O O O O O O Si O O O Si O O Si Si O O Hf O O O Hf Hf O O O O Hf O O Hf O O Hf O Hf O O O Hf O O O O O Hf Hf O O O O O O O Hf O O O O O O O Hf Hf Hf Hf O O O O O Hf O O Hf Hf O O Hf Hf O O Hf Hf O Hf Hf O O O Al Tl O Tl O O Tl Tl Tl O O Tl Al", "tags": "00011101110100101100001110110011101000110001010010101100001001111000111112211211212111211122221112222112222221121112112221112222221211211211122111111111111111", "positions_angstrom": [[0.65, 7.372, 8.666], [7.923, 1.244, 8.895], [8.606, 9.774, 5.882], [1.534, 3.14, 13.568], [3.52, 9.008, 9.862], [7.649, 7.082, 10.017], [7.054, 9.508, 6.325], [6.252, 7.859, 10.459], [7.922, 2.844, 9.279], [4.742, 8.398, 10.905], [3.577, 5.791, 7.257], [2.506, 9.267, 14.477], [9.646, 9.429, 8.19], [1.666, 3.479, 5.33], [8.92, 8.1, 10.201], [0.365, 2.667, 7.428], [10.398, 4.685, 12.186], [0.258, 5.113, 9.65], [6.63, 6.561, 7.06], [2.725, 1.775, 6.952], [2.504, 6.864, 6.658], [7.392, 6.573, 8.505], [3.904, 0.36, 12.333], [2.628, 0.445, 11.312], [7.438, 5.257, 17.003], [6.426, 0.661, 8.632], [5.704, 0.539, 10.056], [9.607, 4.762, 10.747], [10.016, 9.482, 6.622], [9.395, 3.806, 5.557], [9.084, 3.286, 10.318], [8.285, 5.761, 10.8], [4.857, 9.558, 12.036], [0.58, 0.2, 6.439], [7.406, 1.332, 12.116], [1.262, 1.297, 7.441], [8.175, 3.65, 7.87], [7.003, 2.709, 5.631], [6.518, 2.971, 10.173], [1.83, 6.716, 10.927], [0.353, 3.848, 6.281], [1.536, 0.612, 8.87], [5.041, 6.431, 7.349], [4.801, 1.709, 12.149], [3.737, 4.37, 6.511], [2.69, 6.912, 12.296], [5.783, 1.675, 5.94], [3.136, 2.977, 5.946], [6.838, 6.688, 16.433], [4.432, 2.27, 5.213], [3.345, 0.08, 13.84], [7.929, 3.869, 6.284], [1.846, 5.382, 9.96], [2.197, 10.075, 10.017], [6.676, 9.743, 7.898], [6.801, 7.912, 6.155], [5.627, 1.62, 7.575], [6.175, 0.134, 5.498], [4.198, 7.072, 11.697], [0.434, 5.36, 6.898], [0.163, 8.031, 6.205], [10.25, 8.528, 9.383], [0.813, 9.262, 10.368], [3.243, 4.306, 18.872], [2.411, 8.179, 13.241], [0.928, 6.899, 7.111], [2.892, 5.455, 8.688], [7.207, 5.324, 6.173], [6.169, 1.679, 11.196], [1.497, 4.312, 12.504], [2.21, 4.157, 11.02], [2.323, 5.587, 13.181], [10.126, 2.809, 17.532], [1.493, 0.217, 21.774], [10.237, 8.322, 23.784], [8.193, 8.863, 18.91], [6.655, 7.749, 18.269], [3.24, 1.634, 22.257], [4.611, 6.943, 18.092], [10.247, 1.435, 20.202], [6.742, 0.264, 23.729], [0.186, 1.754, 15.747], [10.238, 6.882, 22.261], [1.026, 9.728, 14.78], [5.194, 2.052, 18.356], [8.734, 4.813, 19.806], [4.989, 7.997, 21.97], [8.612, 10.402, 14.753], [1.475, 0.258, 19.578], [3.172, 9.392, 19.785], [4.99, 9.47, 23.359], [8.5, 5.469, 21.775], [3.239, 0.265, 23.73], [8.486, 7.995, 21.973], [3.2, 2.452, 17.932], [3.195, 1.517, 20.119], [8.304, 6.002, 18.266], [6.736, 8.323, 23.787], [4.989, 2.748, 21.967], [6.741, 5.513, 23.729], [4.99, 4.22, 23.358], [1.608, 5.519, 19.576], [1.607, 6.998, 18.206], [10.242, 5.514, 23.734], [3.24, 5.515, 23.732], [3.24, 8.325, 23.785], [8.501, 0.217, 21.775], [1.492, 5.467, 21.775], [10.242, 0.263, 23.732], [10.27, 8.062, 18.515], [0.077, 4.176, 19.156], [8.49, 2.746, 21.972], [1.222, 9.486, 17.868], [9.612, 8.347, 16.666], [3.305, 8.709, 15.788], [1.489, 7.995, 21.974], [6.458, 6.849, 20.044], [10.058, 10.254, 16.039], [3.238, 6.885, 22.259], [6.737, 6.884, 22.261], [1.49, 9.47, 23.36], [6.148, 4.472, 17.68], [6.621, 4.182, 20.132], [9.25, 0.78, 17.714], [4.994, 0.221, 21.774], [10.242, 3.073, 23.782], [8.49, 9.469, 23.36], [6.738, 3.074, 23.783], [1.492, 2.746, 21.97], [1.492, 4.219, 23.359], [8.715, 0.234, 19.616], [3.242, 3.073, 23.784], [5.493, 9.373, 18.275], [4.953, 5.464, 19.597], [6.739, 1.636, 22.259], [10.222, 6.541, 20.082], [8.465, 4.347, 16.188], [8.493, 4.219, 23.359], [3.174, 8.602, 17.916], [10.376, 9.461, 19.95], [4.797, 0.308, 19.551], [10.241, 1.632, 22.258], [4.991, 5.47, 21.773], [3.283, 6.472, 20.256], [1.307, 1.882, 18.251], [6.635, 2.888, 18.928], [4.202, 5.642, 15.887], [3.476, 0.328, 17.785], [7.561, 8.34, 14.239], [0.821, 4.096, 16.427], [6.824, 1.219, 20.006], [7.477, 2.158, 14.501], [9.78, 0.67, 12.353], [5.06, 0.473, 15.909], [8.37, 3.099, 18.651], [3.123, 2.668, 15.988], [10.226, 5.952, 15.231], [1.498, 2.88, 15.305]]}, "structure_after_r2SCAN": {"cell_angstrom": [10.5, 10.5, 29.0], "elements": "O O O O O Si Si O Si Si Si Si O O O O O O Si O O O Si O Si Si O Si Si O O O O O O Si O O O O Si O O O O Si Si Si O O O Si Si Si O O O O O O O Si O O O Si O O Si Si O O Hf O O O Hf Hf O O O O Hf O O Hf O O Hf O Hf O O O Hf O O O O O Hf Hf O O O O O O O Hf O O O O O O O Hf Hf Hf Hf O O O O O Hf O O Hf Hf O O Hf Hf O O Hf Hf O Hf Hf O O O Al Tl O Tl O O Tl Tl Tl O O Tl Al", "tags": "00011101110100101100001110110011101000110001010010101100001001111000111112211211212111211122221112222112222221121112112221112222221211211211122111111111111111", "positions_angstrom": [[0.65, 7.372, 8.666], [7.923, 1.244, 8.895], [8.606, 9.774, 5.882], [1.492, 3.166, 13.45], [3.51, 9.02, 9.851], [7.626, 7.098, 10.017], [7.054, 9.508, 6.325], [6.23, 7.877, 10.454], [7.913, 2.847, 9.275], [4.724, 8.432, 10.913], [3.577, 5.791, 7.257], [2.365, 9.399, 14.366], [9.646, 9.429, 8.19], [1.666, 3.479, 5.33], [8.912, 8.098, 10.192], [0.365, 2.667, 7.428], [10.372, 4.756, 12.141], [0.236, 5.127, 9.611], [6.63, 6.561, 7.06], [2.725, 1.775, 6.952], [2.504, 6.864, 6.658], [7.392, 6.573, 8.505], [3.883, 0.428, 12.288], [2.63, 0.499, 11.251], [7.269, 5.569, 16.776], [6.426, 0.661, 8.632], [5.687, 0.564, 10.04], [9.582, 4.789, 10.712], [10.016, 9.482, 6.622], [9.395, 3.806, 5.557], [9.073, 3.303, 10.304], [8.25, 5.768, 10.781], [4.836, 9.618, 12.015], [0.58, 0.2, 6.439], [7.397, 1.402, 12.056], [1.262, 1.297, 7.441], [8.175, 3.65, 7.87], [7.003, 2.709, 5.631], [6.49, 3.001, 10.116], [1.821, 6.759, 10.872], [0.353, 3.848, 6.281], [1.536, 0.612, 8.87], [5.041, 6.431, 7.349], [4.782, 1.773, 12.106], [3.737, 4.37, 6.511], [2.633, 6.986, 12.264], [5.783, 1.675, 5.94], [3.136, 2.977, 5.946], [6.645, 6.995, 16.214], [4.432, 2.27, 5.213], [3.262, 0.177, 13.764], [7.929, 3.869, 6.284], [1.822, 5.413, 9.934], [2.189, 10.08, 10.008], [6.676, 9.743, 7.898], [6.801, 7.912, 6.155], [5.627, 1.62, 7.575], [6.175, 0.134, 5.498], [4.166, 7.127, 11.725], [0.434, 5.36, 6.898], [0.163, 8.031, 6.205], [10.248, 8.532, 9.39], [0.806, 9.273, 10.369], [3.023, 4.628, 18.699], [2.303, 8.285, 13.147], [0.928, 6.899, 7.111], [2.892, 5.455, 8.688], [7.207, 5.324, 6.173], [6.145, 1.726, 11.162], [1.468, 4.375, 12.446], [2.195, 4.199, 10.981], [2.257, 5.661, 13.136], [9.931, 3.074, 17.379], [1.257, 0.564, 21.563], [10.001, 8.669, 23.573], [7.96, 9.183, 18.708], [6.452, 8.042, 18.066], [3.004, 1.981, 22.046], [4.427, 7.206, 17.896], [10.0, 1.765, 19.982], [6.506, 0.611, 23.518], [0.016, 1.985, 15.583], [10.002, 7.229, 22.049], [0.885, 9.906, 14.613], [4.972, 2.363, 18.159], [8.496, 5.117, 19.615], [4.753, 8.344, 21.759], [8.54, 10.601, 14.564], [1.253, 0.548, 19.4], [2.932, 9.702, 19.638], [4.754, 9.817, 23.148], [8.265, 5.815, 21.563], [3.004, 0.612, 23.519], [8.25, 8.341, 21.761], [2.98, 2.76, 17.799], [2.973, 1.84, 19.916], [8.077, 6.306, 18.074], [6.5, 8.67, 23.576], [4.753, 3.095, 21.756], [6.505, 5.86, 23.518], [4.754, 4.567, 23.146], [1.385, 5.826, 19.39], [1.376, 7.294, 18.026], [10.006, 5.86, 23.523], [3.004, 5.862, 23.521], [3.004, 8.671, 23.574], [8.265, 0.564, 21.563], [1.256, 5.814, 21.564], [10.006, 0.609, 23.521], [10.039, 8.364, 18.352], [-0.148, 4.485, 18.961], [8.254, 3.092, 21.761], [0.994, 9.782, 17.688], [9.385, 8.601, 16.496], [3.11, 8.855, 15.698], [1.253, 8.342, 21.762], [6.249, 7.158, 19.842], [9.942, 10.494, 15.904], [3.002, 7.232, 22.048], [6.501, 7.231, 22.049], [1.254, 9.817, 23.148], [5.988, 4.747, 17.43], [6.394, 4.488, 19.915], [9.047, 1.063, 17.516], [4.758, 0.568, 21.563], [10.006, 3.42, 23.57], [8.254, 9.816, 23.148], [6.502, 3.421, 23.572], [1.257, 3.092, 21.759], [1.256, 4.566, 23.148], [8.475, 0.548, 19.418], [3.006, 3.42, 23.572], [5.249, 9.638, 18.136], [4.72, 5.782, 19.418], [6.503, 1.982, 22.047], [9.987, 6.849, 19.88], [8.338, 4.707, 15.967], [8.257, 4.566, 23.148], [2.968, 8.855, 17.795], [10.131, 9.771, 19.776], [4.584, 0.612, 19.365], [10.005, 1.979, 22.046], [4.755, 5.817, 21.562], [3.053, 6.818, 20.038], [1.102, 2.155, 18.08], [6.41, 3.227, 18.678], [4.093, 5.915, 15.701], [3.265, 0.607, 17.63], [7.639, 8.463, 14.068], [0.708, 4.304, 16.271], [6.599, 1.541, 19.793], [7.435, 2.326, 14.368], [9.852, 0.829, 12.35], [4.882, 0.823, 15.793], [8.149, 3.411, 18.428], [2.994, 2.847, 15.847], [10.195, 6.21, 15.125], [1.374, 3.049, 15.188]]}, "run_times": ["melt and quench of 2 cells with the learned potential PET-MAD, 64 runs (158 atoms): 2,006 to 5,754 s each on 4 vCPUs (AMD EPYC, Intel Xeon).", "r²SCAN relaxation, 123 runs (158 atoms): 98 to 1,261 s each on 16 vCPUs (AMD EPYC, Intel Xeon).", "HSE06 single point, 4 runs (158 atoms): 378 to 661 s each on 16 vCPUs (AMD EPYC, Intel Xeon)."]}